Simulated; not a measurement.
{"formula": "MnCu6Ge2", "space_group": "C2/m", "property": "magnetic ground state among collinear orders", "method": {"name": "r²SCAN", "program": "dft", "known_error": "On metals of V to Ni other than oxides and halides in our tests, it told rightly whether a magnet has a net moment or is an antiferromagnet in 82 of 96, made strong magnets' net moments 14% too large on average, and gave moments to 13 of 22 that have no magnetic order. Its competing phases and elements may have used any of our builds. Put on one zero, their energies agreed within 0.13 meV per atom in nine of ten, but about one magnetic run in fifty ended in another state."}, "notes": ["The moments are spins alone, and a site's is that within a sphere whose radius is about 0.4 of its atom's shortest bond.", "A label such as Cu2 counts that element's sites, in the structure's order.", "Plain r²SCAN's moments in the antiferromagnetic metals that we tested were about right where the measured ones are large, but 1 to 2 μB too high where those are about 2 μB or less. Plain r²SCAN also gives moments, small or large, to many metals that have no magnetic order."], "caution": "Some of these results are doubtful; see the notes after them.", "structure": {"cell": {"a": 7.896, "b": 3.714, "c": 8.283, "beta": 96.05}, "sites": [["Mn", "2a", 0, 0, 0], ["Cu", "4i", 0.161, 0, 0.5912], ["Cu", "4i", 0.2941, 0, 0.8913], ["Cu", "4i", 0.4089, 0, 0.1986], ["Ge", "4i", 0.1227, 0, 0.3034]], "relaxed_in": "r²SCAN", "starting_structure": "a calculated one from the Alexandria database"}, "values": {"magnetic_order": "antiferromagnetic", "kind_of_order_is_decided_in_this_method": true, "net_moment_μB_per_formula_unit": 0.0, "site_moments_μB": {"Mn": [3.73, -3.73], "Cu2": [0.06, -0.06], "Cu3": [0.05, -0.05]}, "list_of_orders": [{"order": "the ground state's order (spins opposed in none of the Mn–Mn pairs at 3.74 Å and all at 8.24 Å)", "energy_meV_per_magnetic_atom": -8.0}, {"order": "parallel spins", "energy_meV_per_magnetic_atom": 0}, {"order": "spins opposed in half of the Mn–Mn pairs at 3.74 Å and none at 8.24 Å", "energy_meV_per_magnetic_atom": 1.8}, {"order": "spins opposed in all of the Mn–Mn pairs at 3.74 Å and half at 8.24 Å", "energy_meV_per_magnetic_atom": 13.5}]}, "ground_state": {"method": "r²SCAN", "program": "dft", "energy_above_hull_meV_per_atom": 78}, "notes_on_the_results": {"notes": ["By their coarse meshes of k-points, the list's energies can be several meV off.", "Spins are parallel out to 7.90 Å, and opposed in all of the Mn–Mn pairs at 8.28 Å and in none at 8.73 Å. The spins form alternating (001) layers, 8.2 Å apart.", "This is the lowest state found from nine collinear starts. The list's distances and energies, per Mn, are from rougher runs with fewer k-points, on the structure relaxed from parallel spins. With the two compared states relaxed and with the full k-points, this state lies 6.7 meV per Mn below parallel spins. The list leaves out further states, from +15.7 up."]}}